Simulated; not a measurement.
{"material": "amorphous BNbO₄ on GaN", "family": "amorphous insulators on GaN and silicon carbide", "design": {"channel": "GaN", "host": "B", "guest": "Nb", "share": 0.5, "nitrogen": 0}, "what": "one periodic stack of amorphous BNbO₄ and GaN(0001), with two interfaces", "formula": "Ga120Nb19B19H18N120O85", "method": "Quenched from the melt with the learned potential PET-MAD, and partly relaxed in r²SCAN with the channel's inner planes held. The barriers use this stack's line-up, HSE06 edges for the channel, and dielectric-dependent PBE0 edges for the vibrating glass. The channel is two mirrored halves, whose backs are capped with hydrogen and face each other across a gap.", "check_against_measurements": {"summary": "Barriers for holes were compared with 18 photoemission values from three groups, mostly of simple oxides on GaN. A change of insulator within one group's values was 0.63 eV off, against 1.03 eV for predicting no change, but among the metal oxides alone it was hardly better than predicting no change. Barriers for electrons failed the same check (1.6 eV off, no better than no change), and oxynitrides, the interface's own dipole and the other properties are unchecked.", "properties": {"barrier for holes": {"bar": "missed, with an error in a change of 0.63 eV, where 0.5 was allowed and predicting no change gives 1.03", "least_change_taken_as_resolved": "0.65 eV"}}, "failed": {"barrier for electrons": "an error in a change of 1.63 eV, against a bar of 0.50 and 1.60 for predicting no change"}}, "known_limit": "Against 12 measured cases on GaN and SiC, ten of this method's conduction edges were within about 0.8 eV, as often high as low. MgO's was about 3 eV too low, and that of an oxide of Al and Ti 1.5 eV too high. So a change in the barrier for electrons between insulators was no better than predicting none.", "caveats": ["By our own rule, a cell is partly crystallised if its cations' strongest Bragg peak is over half a perfect crystal's. Glassy ones have 0.15 to 0.4 of it, and some lie between.", "The hybrid's gaps of these glasses can miss those of real films by about 2 eV either way. Silica's is 9.9 eV against a measured 8.9 (Afanas'ev and Stesmans, 2000), and MgO's barriers on GaN are 2.3 eV for holes and 0.1 for electrons, against a measured 1.2 and 2.8 (Supardan and colleagues, 2019)."], "quench_ps": 13.8, "partly_crystallised": false, "strongest_bragg_peak_of_the_cations": 0.266, "barriers_ev": {"electrons": 1.111, "holes": 1.75}, "r2scan_gap_at_one_k_point_ev": 2.342, "largest_force_left_ev_angstrom": 0.054, "structure_from_learned_potential": {"lattice_angstrom": [[9.567, 5.524, 0.0], [-9.567, 5.524, 0.0], [0.0, 0.0, 48.371]], "sites_fractional": [["Ga", 0.9997, 0.5, 0.5777], ["Ga", 0.1573, 0.8192, 0.5835], ["Ga", 0.0026, 0.0055, 0.5809], ["Ga", 0.1738, 0.3343, 0.5791], ["Ga", 0.3339, 0.6662, 0.5782], ["Ga", 0.3365, 0.168, 0.5798], ["Ga", 0.5035, 0.5029, 0.5761], ["Ga", 0.6669, 0.8376, 0.5779], ["Ga", 0.499, 0.0026, 0.5805], ["Ga", 0.6635, 0.3322, 0.5798], ["Ga", 0.8297, 0.6714, 0.5815], ["Ga", 0.8348, 0.174, 0.5783], ["N", 0.1673, 0.6654, 0.566], ["N", 0.3255, 0.9924, 0.5691], ["N", 0.169, 0.1655, 0.5662], ["N", 0.3347, 0.5021, 0.5654], ["N", 0.4994, 0.8359, 0.5669], ["N", 0.5013, 0.3336, 0.5651], ["N", 0.6689, 0.6728, 0.5653], ["N", 0.8356, 0.0057, 0.567], ["N", 0.6654, 0.167, 0.5656], ["N", 0.8315, 0.5039, 0.5679], ["N", 0.0003, 0.8357, 0.5687], ["N", 0.0061, 0.3355, 0.5662], ["Ga", 0.1669, 0.6674, 0.526], ["Ga", 0.3315, 0.9982, 0.5276], ["Ga", 0.167, 0.1662, 0.5263], ["Ga", 0.3329, 0.5, 0.5255], ["Ga", 0.5001, 0.8342, 0.5262], ["Ga", 0.5002, 0.3326, 0.5256], ["Ga", 0.6678, 0.6676, 0.5256], ["Ga", 0.8344, 0.0011, 0.5264], ["Ga", 0.6661, 0.1666, 0.526], ["Ga", 0.8321, 0.5007, 0.5268], ["Ga", 0.0006, 0.8338, 0.5275], ["Ga", 0.0012, 0.3335, 0.526], ["N", 0.0, 0.5, 0.5131], ["N", 0.1667, 0.8333, 0.5131], ["N", 0.0, 0.0, 0.5131], ["N", 0.1667, 0.3333, 0.5131], ["N", 0.3333, 0.6667, 0.5131], ["N", 0.3333, 0.1667, 0.5131], ["N", 0.5, 0.5, 0.5131], ["N", 0.6667, 0.8333, 0.5131], ["N", 0.5, 0.0, 0.5131], ["N", 0.6667, 0.3333, 0.5131], ["N", 0.8333, 0.6667, 0.5131], ["N", 0.8333, 0.1667, 0.5131], ["Ga", 0.0, 0.5, 0.4727], ["Ga", 0.1667, 0.8333, 0.4727], ["Ga", 0.0, 0.0, 0.4727], ["Ga", 0.1667, 0.3333, 0.4727], ["Ga", 0.3333, 0.6667, 0.4727], ["Ga", 0.3333, 0.1667, 0.4727], ["Ga", 0.5, 0.5, 0.4727], ["Ga", 0.6667, 0.8333, 0.4727], ["Ga", 0.5, 0.0, 0.4727], ["Ga", 0.6667, 0.3333, 0.4727], ["Ga", 0.8333, 0.6667, 0.4727], ["Ga", 0.8333, 0.1667, 0.4727], ["N", 0.1667, 0.6667, 0.4594], ["N", 0.3333, 1.0, 0.4594], ["N", 0.1667, 0.1667, 0.4594], ["N", 0.3333, 0.5, 0.4594], ["N", 0.5, 0.8333, 0.4594], ["N", 0.5, 0.3333, 0.4594], ["N", 0.6667, 0.6667, 0.4594], ["N", 0.8333, 1.0, 0.4594], ["N", 0.6667, 0.1667, 0.4594], ["N", 0.8333, 0.5, 0.4594], ["N", 0.0, 0.8333, 0.4594], ["N", 1.0, 0.3333, 0.4594], ["Ga", 0.1667, 0.6667, 0.419], ["Ga", 0.3333, 1.0, 0.419], ["Ga", 0.1667, 0.1667, 0.419], ["Ga", 0.3333, 0.5, 0.419], ["Ga", 0.5, 0.8333, 0.419], ["Ga", 0.5, 0.3333, 0.419], ["Ga", 0.6667, 0.6667, 0.419], ["Ga", 0.8333, 1.0, 0.419], ["Ga", 0.6667, 0.1667, 0.419], ["Ga", 0.8333, 0.5, 0.419], ["Ga", 0.0, 0.8333, 0.419], ["Ga", 1.0, 0.3333, 0.419], ["N", 0.0, 0.5, 0.4057], ["N", 0.1667, 0.8333, 0.4057], ["N", 0.0, 0.0, 0.4057], ["N", 0.1667, 0.3333, 0.4057], ["N", 0.3333, 0.6667, 0.4057], ["N", 0.3333, 0.1667, 0.4057], ["N", 0.5, 0.5, 0.4057], ["N", 0.6667, 0.8333, 0.4057], ["N", 0.5, 0.0, 0.4057], ["N", 0.6667, 0.3333, 0.4057], ["N", 0.8333, 0.6667, 0.4057], ["N", 0.8333, 0.1667, 0.4057], ["Ga", 0.0, 0.5, 0.3653], ["Ga", 0.1667, 0.8333, 0.3653], ["Ga", 0.0, 0.0, 0.3653], ["Ga", 0.1667, 0.3333, 0.3653], ["Ga", 0.3333, 0.6667, 0.3653], ["Ga", 0.3333, 0.1667, 0.3653], ["Ga", 0.5, 0.5, 0.3653], ["Ga", 0.6667, 0.8333, 0.3653], ["Ga", 0.5, 0.0, 0.3653], ["Ga", 0.6667, 0.3333, 0.3653], ["Ga", 0.8333, 0.6667, 0.3653], ["Ga", 0.8333, 0.1667, 0.3653], ["N", 0.1667, 0.6667, 0.352], ["N", 0.3333, 1.0, 0.352], ["N", 0.1667, 0.1667, 0.352], ["N", 0.3333, 0.5, 0.352], ["N", 0.5, 0.8333, 0.352], ["N", 0.5, 0.3333, 0.352], ["N", 0.6667, 0.6667, 0.352], ["N", 0.8333, 1.0, 0.352], ["N", 0.6667, 0.1667, 0.352], ["N", 0.8333, 0.5, 0.352], ["N", 0.0, 0.8333, 0.352], ["N", 1.0, 0.3333, 0.352], ["H", 0.3333, 1.0, 0.331], ["H", 0.1667, 0.1667, 0.331], ["H", 0.3333, 0.5, 0.331], ["H", 0.5, 0.8333, 0.331], ["H", 0.6667, 0.6667, 0.331], ["H", 0.6667, 0.1667, 0.331], ["H", 0.8333, 0.5, 0.331], ["H", 0.0, 0.8333, 0.331], ["H", 1.0, 0.3333, 0.331], ["Ga", 0.0032, 0.5049, 0.9994], ["Ga", 0.1659, 0.828, 0.9992], ["Ga", 0.0012, 0.9989, 0.0016], ["Ga", 0.1683, 0.3344, 0.9993], ["Ga", 0.3306, 0.6625, 0.0034], ["Ga", 0.3359, 0.166, 0.9973], ["Ga", 0.4986, 0.5001, 0.001], ["Ga", 0.6669, 0.8303, 0.0016], ["Ga", 0.5093, 0.9958, 0.9988], ["Ga", 0.6705, 0.3337, 0.0015], ["Ga", 0.831, 0.6635, 0.0004], ["Ga", 0.8359, 0.1692, 0.0006], ["N", 0.1666, 0.6671, 0.015], ["N", 0.338, 0.9981, 0.0103], ["N", 0.1704, 0.1674, 0.0126], ["N", 0.3321, 0.4949, 0.0146], ["N", 0.4994, 0.8295, 0.014], ["N", 0.5009, 0.3322, 0.0124], ["N", 0.6662, 0.6638, 0.0145], ["N", 0.8336, 0.0006, 0.0135], ["N", 0.6682, 0.1648, 0.0139], ["N", 0.8348, 0.5002, 0.0139], ["N", 0.9992, 0.8314, 0.0129], ["N", 0.003, 0.3369, 0.0127], ["Ga", 0.1659, 0.6667, 0.0543], ["Ga", 0.3342, 0.9999, 0.0522], ["Ga", 0.1681, 0.1676, 0.0532], ["Ga", 0.333, 0.4987, 0.0543], ["Ga", 0.5, 0.8334, 0.0541], ["Ga", 0.4998, 0.3328, 0.0532], ["Ga", 0.6667, 0.666, 0.0541], ["Ga", 0.8334, 0.0003, 0.0538], ["Ga", 0.6668, 0.1661, 0.0539], ["Ga", 0.8339, 0.5002, 0.0538], ["Ga", 0.9999, 0.8326, 0.0535], ["Ga", 0.001, 0.3346, 0.0533], ["N", 0.0, 0.5, 0.0669], ["N", 0.1667, 0.8333, 0.0669], ["N", 0.0, 0.0, 0.0669], ["N", 0.1667, 0.3333, 0.0669], ["N", 0.3333, 0.6667, 0.0669], ["N", 0.3333, 0.1667, 0.0669], ["N", 0.5, 0.5, 0.0669], ["N", 0.6667, 0.8333, 0.0669], ["N", 0.5, 0.0, 0.0669], ["N", 0.6667, 0.3333, 0.0669], ["N", 0.8333, 0.6667, 0.0669], ["N", 0.8333, 0.1667, 0.0669], ["Ga", 0.0, 0.5, 0.1074], ["Ga", 0.1667, 0.8333, 0.1074], ["Ga", 0.0, 0.0, 0.1074], ["Ga", 0.1667, 0.3333, 0.1074], ["Ga", 0.3333, 0.6667, 0.1074], ["Ga", 0.3333, 0.1667, 0.1074], ["Ga", 0.5, 0.5, 0.1074], ["Ga", 0.6667, 0.8333, 0.1074], ["Ga", 0.5, 0.0, 0.1074], ["Ga", 0.6667, 0.3333, 0.1074], ["Ga", 0.8333, 0.6667, 0.1074], ["Ga", 0.8333, 0.1667, 0.1074], ["N", 0.1667, 0.6667, 0.1206], ["N", 0.3333, 1.0, 0.1206], ["N", 0.1667, 0.1667, 0.1206], ["N", 0.3333, 0.5, 0.1206], ["N", 0.5, 0.8333, 0.1206], ["N", 0.5, 0.3333, 0.1206], ["N", 0.6667, 0.6667, 0.1206], ["N", 0.8333, 1.0, 0.1206], ["N", 0.6667, 0.1667, 0.1206], ["N", 0.8333, 0.5, 0.1206], ["N", 0.0, 0.8333, 0.1206], ["N", 1.0, 0.3333, 0.1206], ["Ga", 0.1667, 0.6667, 0.1611], ["Ga", 0.3333, 1.0, 0.1611], ["Ga", 0.1667, 0.1667, 0.1611], ["Ga", 0.3333, 0.5, 0.1611], ["Ga", 0.5, 0.8333, 0.1611], ["Ga", 0.5, 0.3333, 0.1611], ["Ga", 0.6667, 0.6667, 0.1611], ["Ga", 0.8333, 1.0, 0.1611], ["Ga", 0.6667, 0.1667, 0.1611], ["Ga", 0.8333, 0.5, 0.1611], ["Ga", 0.0, 0.8333, 0.1611], ["Ga", 1.0, 0.3333, 0.1611], ["N", 0.0, 0.5, 0.1743], ["N", 0.1667, 0.8333, 0.1743], ["N", 0.0, 0.0, 0.1743], ["N", 0.1667, 0.3333, 0.1743], ["N", 0.3333, 0.6667, 0.1743], ["N", 0.3333, 0.1667, 0.1743], ["N", 0.5, 0.5, 0.1743], ["N", 0.6667, 0.8333, 0.1743], ["N", 0.5, 0.0, 0.1743], ["N", 0.6667, 0.3333, 0.1743], ["N", 0.8333, 0.6667, 0.1743], ["N", 0.8333, 0.1667, 0.1743], ["Ga", 0.0, 0.5, 0.2148], ["Ga", 0.1667, 0.8333, 0.2148], ["Ga", 0.0, 0.0, 0.2148], ["Ga", 0.1667, 0.3333, 0.2148], ["Ga", 0.3333, 0.6667, 0.2148], ["Ga", 0.3333, 0.1667, 0.2148], ["Ga", 0.5, 0.5, 0.2148], ["Ga", 0.6667, 0.8333, 0.2148], ["Ga", 0.5, 0.0, 0.2148], ["Ga", 0.6667, 0.3333, 0.2148], ["Ga", 0.8333, 0.6667, 0.2148], ["Ga", 0.8333, 0.1667, 0.2148], ["N", 0.1667, 0.6667, 0.228], ["N", 0.3333, 1.0, 0.228], ["N", 0.1667, 0.1667, 0.228], ["N", 0.3333, 0.5, 0.228], ["N", 0.5, 0.8333, 0.228], ["N", 0.5, 0.3333, 0.228], ["N", 0.6667, 0.6667, 0.228], ["N", 0.8333, 1.0, 0.228], ["N", 0.6667, 0.1667, 0.228], ["N", 0.8333, 0.5, 0.228], ["N", 0.0, 0.8333, 0.228], ["N", 1.0, 0.3333, 0.228], ["H", 0.3333, 1.0, 0.2491], ["H", 0.1667, 0.1667, 0.2491], ["H", 0.3333, 0.5, 0.2491], ["H", 0.5, 0.8333, 0.2491], ["H", 0.6667, 0.6667, 0.2491], ["H", 0.6667, 0.1667, 0.2491], ["H", 0.8333, 0.5, 0.2491], ["H", 0.0, 0.8333, 0.2491], ["H", 1.0, 0.3333, 0.2491], ["O", 0.1871, 0.4251, 0.8664], ["O", 0.5459, 0.5538, 0.8646], ["O", 0.3789, 0.1415, 0.7612], ["Nb", 0.251, 0.1978, 0.7674], ["B", 0.173, 0.864, 0.8423], ["Nb", 0.6611, 0.1712, 0.9408], ["O", 0.8631, 0.553, 0.8631], ["O", 0.1641, 0.5036, 0.9112], ["Nb", 0.9854, 0.4185, 0.685], ["O", 0.553, 0.5136, 0.7739], ["O", 0.0748, 0.5375, 0.7162], ["O", 0.6417, 0.4655, 0.9136], ["B", 0.7751, 0.4606, 0.7289], ["B", 0.5837, 0.6036, 0.8388], ["O", 0.5874, 0.9957, 0.9631], ["O", 0.8781, 0.3772, 0.8387], ["O", 0.5139, 0.4091, 0.6677], ["Nb", 0.8625, 0.8794, 0.849], ["O", 0.5376, 0.3226, 0.7096], ["O", 0.4754, 0.1179, 0.9343], ["O", 0.33, 0.1823, 0.9598], ["O", 0.8394, 0.0301, 0.9186], ["O", 0.7656, 0.8286, 0.6563], ["O", 0.0053, 0.0427, 0.6187], ["B", 0.931, 0.4807, 0.857], ["O", 0.2975, 0.9203, 0.8289], ["O", 0.3156, 0.2812, 0.863], ["B", 0.4538, 0.475, 0.7949], ["B", 0.339, 0.5924, 0.6361], ["B", 0.4874, 0.397, 0.6956], ["O", 0.0311, 0.3387, 0.6477], ["O", 0.7604, 0.5746, 0.7312], ["O", 0.3263, 0.3579, 0.7913], ["Nb", 0.6073, 0.8525, 0.9309], ["O", 0.2475, 0.3024, 0.737], ["O", 0.9416, 0.2123, 0.872], ["Nb", 0.6739, 0.2982, 0.8333], ["Nb", 0.3684, 0.0239, 0.795], ["B", 0.6343, 0.3015, 0.6951], ["O", 0.6859, 0.3129, 0.964], ["O", 0.4788, 0.5098, 0.9625], ["O", 0.0532, 0.5367, 0.8729], ["Nb", 0.7564, 0.1085, 0.8819], ["O", 0.9652, 0.0943, 0.6788], ["B", 0.76, 0.7721, 0.6303], ["O", 0.8795, 0.7234, 0.7797], ["O", 0.0436, 0.0498, 0.8579], ["O", 0.0963, 0.33, 0.6954], ["O", 0.1314, 0.7943, 0.9624], ["O", 0.05, 0.8354, 0.8296], ["O", 0.1079, 0.7391, 0.6189], ["O", 0.001, 0.0195, 0.9634], ["O", 0.6471, 0.3017, 0.6171], ["Nb", 0.392, 0.36, 0.6368], ["O", 0.1206, 0.2076, 0.9115], ["O", 0.859, 0.1901, 0.9617], ["O", 0.8404, 0.2264, 0.6153], ["Nb", 0.2923, 0.511, 0.9383], ["O", 0.7513, 0.9386, 0.8639], ["O", 0.1662, 0.8461, 0.7758], ["O", 0.3318, 0.6669, 0.6169], ["O", 0.5436, 0.1603, 0.8075], ["Nb", 0.9838, 0.1428, 0.9418], ["Nb", 0.6433, 0.5916, 0.9388], ["O", 0.2082, 0.3259, 0.6162], ["B", 0.0622, 0.6176, 0.6328], ["Nb", 0.4723, 0.3876, 0.8872], ["Nb", 0.6543, 0.17, 0.6401], ["B", 0.3114, 0.4308, 0.7239], ["O", 0.6651, 0.1361, 0.8531], ["O", 0.3906, 0.8891, 0.7738], ["O", 0.2109, 0.6772, 0.7531], ["O", 0.5062, 0.5069, 0.6136], ["O", 0.7745, 0.2514, 0.909], ["O", 0.3801, 0.2291, 0.9115], ["Nb", 0.1301, 0.2265, 0.8735], ["Nb", 0.0261, 0.9055, 0.7911], ["O", 0.7879, 0.6345, 0.9628], ["O", 0.4085, 0.4811, 0.9122], ["O", 0.9083, 0.9481, 0.811], ["O", 0.5947, 0.2009, 0.6756], ["O", 0.6859, 0.8367, 0.6167], ["O", 0.8116, 0.7005, 0.6187], ["B", 0.1889, 0.5804, 0.7332], ["O", 0.1685, 0.8271, 0.8698], ["O", 0.0679, 0.5911, 0.6602], ["O", 0.4831, 0.5492, 0.8185], ["O", 0.4298, 0.7188, 0.9258], ["O", 0.522, 0.0243, 0.618], ["O", 0.7799, 0.4061, 0.754], ["O", 0.9032, 0.7983, 0.8822], ["O", 0.5814, 0.3303, 0.8598], ["B", 0.1383, 0.4859, 0.8832], ["O", 0.0125, 0.6688, 0.9229], ["O", 0.2887, 0.6162, 0.9672], ["O", 0.7024, 0.0165, 0.6517], ["O", 0.2206, 0.0745, 0.8025], ["O", 0.7743, 0.3966, 0.7032], ["O", 0.8615, 0.2221, 0.6986], ["B", 0.9266, 0.3511, 0.632], ["O", 0.7181, 0.7057, 0.8335], ["Nb", 0.0731, 0.1805, 0.6459], ["B", 0.0498, 0.6665, 0.9511], ["B", 0.3908, 0.1764, 0.9362], ["O", 0.6601, 0.8007, 0.9645], ["O", 0.8374, 0.3533, 0.6533], ["B", 0.9703, 0.2015, 0.6937], ["O", 0.1609, 0.3361, 0.9596], ["O", 0.3731, 0.2088, 0.6166], ["O", 0.6765, 0.7391, 0.9147], ["O", 0.7165, 0.4428, 0.8057], ["O", 0.4218, 0.4608, 0.7071], ["O", 0.2814, 0.533, 0.731], ["O", 0.0643, 0.0407, 0.7626], ["B", 0.2522, 0.7976, 0.7665], ["B", 0.7144, 0.91, 0.6445], ["O", 0.9955, 0.4883, 0.6164], ["Nb", 0.9962, 0.7022, 0.8866], ["Nb", 0.7372, 0.5423, 0.7722], ["O", 0.6011, 0.9941, 0.9086], ["O", 0.9995, 0.5394, 0.9627], ["O", 0.3483, 0.5213, 0.6552], ["O", 0.2348, 0.2129, 0.6612]]}, "structure_after_r2scan": {"lattice_angstrom": [[9.567, 5.524, 0.0], [-9.567, 5.524, 0.0], [0.0, 0.0, 48.371]], "sites_fractional": [["Ga", 0.9991, 0.4989, 0.578], ["Ga", 0.1561, 0.818, 0.5837], ["Ga", 0.0018, 0.0047, 0.581], ["Ga", 0.1717, 0.3328, 0.5791], ["Ga", 0.3333, 0.6655, 0.5784], ["Ga", 0.3355, 0.1675, 0.5799], ["Ga", 0.502, 0.5019, 0.5765], ["Ga", 0.6664, 0.8365, 0.5781], ["Ga", 0.4985, 0.0017, 0.5808], ["Ga", 0.6628, 0.3309, 0.5799], ["Ga", 0.829, 0.6704, 0.5818], ["Ga", 0.8338, 0.1729, 0.5786], ["N", 0.1666, 0.6644, 0.5661], ["N", 0.325, 0.9919, 0.5692], ["N", 0.1681, 0.1648, 0.5662], ["N", 0.3332, 0.501, 0.5654], ["N", 0.4989, 0.8351, 0.567], ["N", 0.5009, 0.3334, 0.5653], ["N", 0.6679, 0.6714, 0.5655], ["N", 0.8348, 0.0047, 0.5671], ["N", 0.6648, 0.1661, 0.5657], ["N", 0.8311, 0.5031, 0.568], ["N", 0.9994, 0.8346, 0.5688], ["N", 0.0046, 0.3346, 0.5662], ["Ga", 0.1669, 0.6673, 0.5262], ["Ga", 0.3314, 0.9981, 0.5277], ["Ga", 0.1669, 0.1661, 0.5263], ["Ga", 0.3328, 0.5, 0.5257], ["Ga", 0.5, 0.8342, 0.5264], ["Ga", 0.5002, 0.3327, 0.5257], ["Ga", 0.6677, 0.6675, 0.5258], ["Ga", 0.8343, 0.0011, 0.5265], ["Ga", 0.666, 0.1665, 0.5261], ["Ga", 0.8321, 0.5006, 0.527], ["Ga", 0.0004, 0.8337, 0.5276], ["Ga", 0.001, 0.3334, 0.526], ["N", 0.0, 0.5, 0.5131], ["N", 0.1667, 0.8333, 0.5131], ["N", 0.0, 0.0, 0.5131], ["N", 0.1667, 0.3333, 0.5131], ["N", 0.3333, 0.6667, 0.5131], ["N", 0.3333, 0.1667, 0.5131], ["N", 0.5, 0.5, 0.5131], ["N", 0.6667, 0.8333, 0.5131], ["N", 0.5, 0.0, 0.5131], ["N", 0.6667, 0.3333, 0.5131], ["N", 0.8333, 0.6667, 0.5131], ["N", 0.8333, 0.1667, 0.5131], ["Ga", 0.0, 0.5, 0.4727], ["Ga", 0.1667, 0.8333, 0.4727], ["Ga", 0.0, 0.0, 0.4727], ["Ga", 0.1667, 0.3333, 0.4727], ["Ga", 0.3333, 0.6667, 0.4727], ["Ga", 0.3333, 0.1667, 0.4727], ["Ga", 0.5, 0.5, 0.4727], ["Ga", 0.6667, 0.8333, 0.4727], ["Ga", 0.5, 0.0, 0.4727], ["Ga", 0.6667, 0.3333, 0.4727], ["Ga", 0.8333, 0.6667, 0.4727], ["Ga", 0.8333, 0.1667, 0.4727], ["N", 0.1667, 0.6667, 0.4594], ["N", 0.3333, 1.0, 0.4594], ["N", 0.1667, 0.1667, 0.4594], ["N", 0.3333, 0.5, 0.4594], ["N", 0.5, 0.8333, 0.4594], ["N", 0.5, 0.3333, 0.4594], ["N", 0.6667, 0.6667, 0.4594], ["N", 0.8333, 1.0, 0.4594], ["N", 0.6667, 0.1667, 0.4594], ["N", 0.8333, 0.5, 0.4594], ["N", 0.0, 0.8333, 0.4594], ["N", 1.0, 0.3333, 0.4594], ["Ga", 0.1667, 0.6667, 0.419], ["Ga", 0.3333, 1.0, 0.419], ["Ga", 0.1667, 0.1667, 0.419], ["Ga", 0.3333, 0.5, 0.419], ["Ga", 0.5, 0.8333, 0.419], ["Ga", 0.5, 0.3333, 0.419], ["Ga", 0.6667, 0.6667, 0.419], ["Ga", 0.8333, 1.0, 0.419], ["Ga", 0.6667, 0.1667, 0.419], ["Ga", 0.8333, 0.5, 0.419], ["Ga", 0.0, 0.8333, 0.419], ["Ga", 1.0, 0.3333, 0.419], ["N", 0.0, 0.5, 0.4057], ["N", 0.1667, 0.8333, 0.4057], ["N", 0.0, 0.0, 0.4057], ["N", 0.1667, 0.3333, 0.4057], ["N", 0.3333, 0.6667, 0.4057], ["N", 0.3333, 0.1667, 0.4057], ["N", 0.5, 0.5, 0.4057], ["N", 0.6667, 0.8333, 0.4057], ["N", 0.5, 0.0, 0.4057], ["N", 0.6667, 0.3333, 0.4057], ["N", 0.8333, 0.6667, 0.4057], ["N", 0.8333, 0.1667, 0.4057], ["Ga", 0.0, 0.5, 0.3653], ["Ga", 0.1667, 0.8333, 0.3653], ["Ga", 0.0, 0.0, 0.3653], ["Ga", 0.1667, 0.3333, 0.3653], ["Ga", 0.3333, 0.6667, 0.3653], ["Ga", 0.3333, 0.1667, 0.3653], ["Ga", 0.5, 0.5, 0.3653], ["Ga", 0.6667, 0.8333, 0.3653], ["Ga", 0.5, 0.0, 0.3653], ["Ga", 0.6667, 0.3333, 0.3653], ["Ga", 0.8333, 0.6667, 0.3653], ["Ga", 0.8333, 0.1667, 0.3653], ["N", 0.1667, 0.6667, 0.352], ["N", 0.3333, 1.0, 0.352], ["N", 0.1667, 0.1667, 0.352], ["N", 0.3333, 0.5, 0.352], ["N", 0.5, 0.8333, 0.352], ["N", 0.5, 0.3333, 0.352], ["N", 0.6667, 0.6667, 0.352], ["N", 0.8333, 1.0, 0.352], ["N", 0.6667, 0.1667, 0.352], ["N", 0.8333, 0.5, 0.352], ["N", 0.0, 0.8333, 0.352], ["N", 1.0, 0.3333, 0.352], ["H", 0.3333, 1.0, 0.331], ["H", 0.1667, 0.1667, 0.331], ["H", 0.3333, 0.5, 0.331], ["H", 0.5, 0.8333, 0.331], ["H", 0.6667, 0.6667, 0.331], ["H", 0.6667, 0.1667, 0.331], ["H", 0.8333, 0.5, 0.331], ["H", 0.0, 0.8333, 0.331], ["H", 1.0, 0.3333, 0.331], ["Ga", 0.0035, 0.5071, 0.9989], ["Ga", 0.1671, 0.8304, 0.9995], ["Ga", 0.0005, 0.9999, 0.0017], ["Ga", 0.1674, 0.3348, 0.999], ["Ga", 0.33, 0.6625, 0.0033], ["Ga", 0.3345, 0.1669, 0.9978], ["Ga", 0.4983, 0.5003, 0.001], ["Ga", 0.6664, 0.8301, 0.0011], ["Ga", 0.5086, 0.9952, 0.9985], ["Ga", 0.6699, 0.3352, 0.0016], ["Ga", 0.8324, 0.6653, 0.0012], ["Ga", 0.8364, 0.1708, 0.0005], ["N", 0.1668, 0.6682, 0.0149], ["N", 0.3389, 0.9998, 0.0106], ["N", 0.1688, 0.1681, 0.0128], ["N", 0.3318, 0.4948, 0.0145], ["N", 0.4994, 0.8294, 0.0138], ["N", 0.5005, 0.3329, 0.0126], ["N", 0.6663, 0.6644, 0.0145], ["N", 0.8325, 0.001, 0.0132], ["N", 0.6676, 0.1653, 0.0135], ["N", 0.8353, 0.501, 0.0139], ["N", 0.0004, 0.8337, 0.0132], ["N", 0.0032, 0.3388, 0.0126], ["Ga", 0.1658, 0.6667, 0.0542], ["Ga", 0.3345, 0.0001, 0.0523], ["Ga", 0.1678, 0.1678, 0.0532], ["Ga", 0.3328, 0.4985, 0.0542], ["Ga", 0.5, 0.8334, 0.0539], ["Ga", 0.4997, 0.3331, 0.0533], ["Ga", 0.6666, 0.6661, 0.0542], ["Ga", 0.833, 0.0003, 0.0537], ["Ga", 0.6666, 0.166, 0.0537], ["Ga", 0.8342, 0.5003, 0.0538], ["Ga", 0.0001, 0.8331, 0.0536], ["Ga", 0.0011, 0.3351, 0.0531], ["N", 0.0, 0.5, 0.0669], ["N", 0.1667, 0.8333, 0.0669], ["N", 0.0, 0.0, 0.0669], ["N", 0.1667, 0.3333, 0.0669], ["N", 0.3333, 0.6667, 0.0669], ["N", 0.3333, 0.1667, 0.0669], ["N", 0.5, 0.5, 0.0669], ["N", 0.6667, 0.8333, 0.0669], ["N", 0.5, 0.0, 0.0669], ["N", 0.6667, 0.3333, 0.0669], ["N", 0.8333, 0.6667, 0.0669], ["N", 0.8333, 0.1667, 0.0669], ["Ga", 0.0, 0.5, 0.1074], ["Ga", 0.1667, 0.8333, 0.1074], ["Ga", 0.0, 0.0, 0.1074], ["Ga", 0.1667, 0.3333, 0.1074], ["Ga", 0.3333, 0.6667, 0.1074], ["Ga", 0.3333, 0.1667, 0.1074], ["Ga", 0.5, 0.5, 0.1074], ["Ga", 0.6667, 0.8333, 0.1074], ["Ga", 0.5, 0.0, 0.1074], ["Ga", 0.6667, 0.3333, 0.1074], ["Ga", 0.8333, 0.6667, 0.1074], ["Ga", 0.8333, 0.1667, 0.1074], ["N", 0.1667, 0.6667, 0.1206], ["N", 0.3333, 1.0, 0.1206], ["N", 0.1667, 0.1667, 0.1206], ["N", 0.3333, 0.5, 0.1206], ["N", 0.5, 0.8333, 0.1206], ["N", 0.5, 0.3333, 0.1206], ["N", 0.6667, 0.6667, 0.1206], ["N", 0.8333, 1.0, 0.1206], ["N", 0.6667, 0.1667, 0.1206], ["N", 0.8333, 0.5, 0.1206], ["N", 0.0, 0.8333, 0.1206], ["N", 1.0, 0.3333, 0.1206], ["Ga", 0.1667, 0.6667, 0.1611], ["Ga", 0.3333, 1.0, 0.1611], ["Ga", 0.1667, 0.1667, 0.1611], ["Ga", 0.3333, 0.5, 0.1611], ["Ga", 0.5, 0.8333, 0.1611], ["Ga", 0.5, 0.3333, 0.1611], ["Ga", 0.6667, 0.6667, 0.1611], ["Ga", 0.8333, 1.0, 0.1611], ["Ga", 0.6667, 0.1667, 0.1611], ["Ga", 0.8333, 0.5, 0.1611], ["Ga", 0.0, 0.8333, 0.1611], ["Ga", 1.0, 0.3333, 0.1611], ["N", 0.0, 0.5, 0.1743], ["N", 0.1667, 0.8333, 0.1743], ["N", 0.0, 0.0, 0.1743], ["N", 0.1667, 0.3333, 0.1743], ["N", 0.3333, 0.6667, 0.1743], ["N", 0.3333, 0.1667, 0.1743], ["N", 0.5, 0.5, 0.1743], ["N", 0.6667, 0.8333, 0.1743], ["N", 0.5, 0.0, 0.1743], ["N", 0.6667, 0.3333, 0.1743], ["N", 0.8333, 0.6667, 0.1743], ["N", 0.8333, 0.1667, 0.1743], ["Ga", 0.0, 0.5, 0.2148], ["Ga", 0.1667, 0.8333, 0.2148], ["Ga", 0.0, 0.0, 0.2148], ["Ga", 0.1667, 0.3333, 0.2148], ["Ga", 0.3333, 0.6667, 0.2148], ["Ga", 0.3333, 0.1667, 0.2148], ["Ga", 0.5, 0.5, 0.2148], ["Ga", 0.6667, 0.8333, 0.2148], ["Ga", 0.5, 0.0, 0.2148], ["Ga", 0.6667, 0.3333, 0.2148], ["Ga", 0.8333, 0.6667, 0.2148], ["Ga", 0.8333, 0.1667, 0.2148], ["N", 0.1667, 0.6667, 0.228], ["N", 0.3333, 1.0, 0.228], ["N", 0.1667, 0.1667, 0.228], ["N", 0.3333, 0.5, 0.228], ["N", 0.5, 0.8333, 0.228], ["N", 0.5, 0.3333, 0.228], ["N", 0.6667, 0.6667, 0.228], ["N", 0.8333, 1.0, 0.228], ["N", 0.6667, 0.1667, 0.228], ["N", 0.8333, 0.5, 0.228], ["N", 0.0, 0.8333, 0.228], ["N", 1.0, 0.3333, 0.228], ["H", 0.3333, 1.0, 0.2491], ["H", 0.1667, 0.1667, 0.2491], ["H", 0.3333, 0.5, 0.2491], ["H", 0.5, 0.8333, 0.2491], ["H", 0.6667, 0.6667, 0.2491], ["H", 0.6667, 0.1667, 0.2491], ["H", 0.8333, 0.5, 0.2491], ["H", 0.0, 0.8333, 0.2491], ["H", 1.0, 0.3333, 0.2491], ["O", 0.1794, 0.4278, 0.8652], ["O", 0.5425, 0.5516, 0.8669], ["O", 0.3783, 0.1467, 0.7604], ["Nb", 0.2508, 0.2026, 0.7674], ["B", 0.1775, 0.8732, 0.8417], ["Nb", 0.6628, 0.1743, 0.9431], ["O", 0.8693, 0.5727, 0.8634], ["O", 0.1564, 0.498, 0.9111], ["Nb", 0.9792, 0.4161, 0.6854], ["O", 0.5525, 0.5096, 0.7749], ["O", 0.0662, 0.5364, 0.7165], ["O", 0.6469, 0.4816, 0.9149], ["B", 0.7743, 0.4608, 0.7288], ["B", 0.5834, 0.6022, 0.8412], ["O", 0.5956, 0.9909, 0.9634], ["O", 0.8787, 0.3868, 0.8406], ["O", 0.509, 0.4116, 0.6673], ["Nb", 0.8645, 0.8891, 0.8485], ["O", 0.5366, 0.3287, 0.7092], ["O", 0.4656, 0.1021, 0.9435], ["O", 0.324, 0.1906, 0.9607], ["O", 0.8257, 0.0313, 0.9202], ["O", 0.7572, 0.822, 0.6567], ["O", 0.0016, 0.0375, 0.6188], ["B", 0.9321, 0.4946, 0.8578], ["O", 0.2982, 0.9212, 0.8272], ["O", 0.3139, 0.2747, 0.8669], ["B", 0.4557, 0.4727, 0.7962], ["B", 0.3346, 0.5934, 0.6365], ["B", 0.485, 0.402, 0.6953], ["O", 0.026, 0.334, 0.6488], ["O", 0.7641, 0.5778, 0.7314], ["O", 0.3256, 0.3583, 0.7926], ["Nb", 0.6047, 0.8556, 0.9308], ["O", 0.2519, 0.3115, 0.7377], ["O", 0.9383, 0.2246, 0.8795], ["Nb", 0.6749, 0.3001, 0.8331], ["Nb", 0.3688, 0.0273, 0.7937], ["B", 0.6311, 0.304, 0.6946], ["O", 0.6893, 0.3237, 0.9639], ["O", 0.4856, 0.5132, 0.9625], ["O", 0.0559, 0.5493, 0.8734], ["Nb", 0.7503, 0.1103, 0.8831], ["O", 0.9623, 0.0936, 0.6791], ["B", 0.7548, 0.7682, 0.6306], ["O", 0.8818, 0.7236, 0.7804], ["O", 0.0365, 0.0768, 0.8536], ["O", 0.0869, 0.3272, 0.6974], ["O", 0.1377, 0.802, 0.9626], ["O", 0.0539, 0.8499, 0.8299], ["O", 0.1036, 0.7352, 0.6189], ["O", 0.9946, 0.0223, 0.9636], ["O", 0.6456, 0.2995, 0.6171], ["Nb", 0.3853, 0.3596, 0.6369], ["O", 0.1159, 0.1896, 0.9117], ["O", 0.8581, 0.1985, 0.9618], ["O", 0.8393, 0.2226, 0.6157], ["Nb", 0.289, 0.5108, 0.9377], ["O", 0.7549, 0.9495, 0.8639], ["O", 0.1659, 0.8517, 0.7752], ["O", 0.3312, 0.669, 0.617], ["O", 0.5414, 0.1641, 0.8072], ["Nb", 0.9825, 0.1453, 0.9413], ["Nb", 0.6549, 0.6094, 0.9409], ["O", 0.2003, 0.3231, 0.6164], ["B", 0.0598, 0.6143, 0.633], ["Nb", 0.481, 0.3869, 0.8895], ["Nb", 0.6519, 0.168, 0.6404], ["B", 0.3114, 0.4379, 0.7239], ["O", 0.669, 0.1409, 0.8525], ["O", 0.3882, 0.8906, 0.7726], ["O", 0.2013, 0.677, 0.7529], ["O", 0.4984, 0.5089, 0.6138], ["O", 0.7483, 0.2507, 0.9095], ["O", 0.4073, 0.2286, 0.9138], ["Nb", 0.1327, 0.2363, 0.8741], ["Nb", 0.026, 0.9091, 0.7906], ["O", 0.8037, 0.6486, 0.9632], ["O", 0.3893, 0.4614, 0.9124], ["O", 0.9009, 0.9451, 0.8097], ["O", 0.5898, 0.2023, 0.6754], ["O", 0.6834, 0.8351, 0.6168], ["O", 0.8072, 0.6973, 0.619], ["B", 0.1823, 0.5811, 0.733], ["O", 0.1763, 0.8387, 0.8693], ["O", 0.0652, 0.5888, 0.6604], ["O", 0.4878, 0.5453, 0.8201], ["O", 0.4288, 0.7118, 0.9256], ["O", 0.5188, 0.0228, 0.6182], ["O", 0.7762, 0.4037, 0.7537], ["O", 0.922, 0.8268, 0.8823], ["O", 0.5853, 0.3359, 0.8597], ["B", 0.133, 0.4888, 0.883], ["O", 0.0169, 0.6816, 0.9229], ["O", 0.2889, 0.6153, 0.9673], ["O", 0.6992, 0.0137, 0.6518], ["O", 0.2222, 0.0786, 0.8021], ["O", 0.7713, 0.3966, 0.7029], ["O", 0.8515, 0.2171, 0.6978], ["B", 0.9239, 0.3478, 0.6324], ["O", 0.7176, 0.7097, 0.837], ["Nb", 0.0667, 0.1762, 0.646], ["B", 0.0537, 0.6752, 0.9511], ["B", 0.3948, 0.1739, 0.9397], ["O", 0.6576, 0.7929, 0.9641], ["O", 0.8333, 0.3523, 0.6531], ["B", 0.9629, 0.1987, 0.6943], ["O", 0.1554, 0.3353, 0.9594], ["O", 0.3701, 0.2106, 0.6166], ["O", 0.6812, 0.7483, 0.9148], ["O", 0.7235, 0.4454, 0.8054], ["O", 0.4208, 0.4672, 0.7069], ["O", 0.2771, 0.5373, 0.7304], ["O", 0.0643, 0.0453, 0.7625], ["B", 0.249, 0.7995, 0.7658], ["B", 0.7099, 0.9061, 0.6447], ["O", 0.9958, 0.4847, 0.6166], ["Nb", 0.0043, 0.7198, 0.8867], ["Nb", 0.7382, 0.5437, 0.772], ["O", 0.5893, 0.9894, 0.908], ["O", 0.0024, 0.5469, 0.9623], ["O", 0.3384, 0.519, 0.6554], ["O", 0.2306, 0.2164, 0.6617]]}, "definitions": "The barrier for holes is the channel's valence edge less the insulator's, and that for electrons is the insulator's conduction edge less the channel's. By our own rule, the glass's valence edge passes over one filled level for every 20 anions, which in oxides usually puts it 0.2 to 0.7 eV under the highest, and with nitrogen can put it further. Its conduction edge passes over up to as many empty levels that are spread over fewer than ten atoms.", "run_times": ["r²SCAN and HSE06 on the channel's crystal (4 atoms): 11 s on 16 vCPUs (Intel Xeon).", "melt, quench and vibrations of the glass with PET-MAD, 6 runs (108 atoms): 1,906 to 2,306 s each on 4 vCPUs (AMD EPYC).", "r²SCAN relaxation of the glass in the DFT code, 6 runs (108 atoms): 277 to 721 s each on 16 vCPUs (AMD EPYC, Intel Xeon).", "levels of the glass in the DFT code, once with HSE06 and twice with dielectric-dependent PBE0, 6 runs (108 atoms): 418 to 646 s each on 16 vCPUs (AMD EPYC, Intel Xeon).", "melt and quench of the insulator on the channel with PET-MAD, 10 runs (291 atoms): 758 to 3,425 s each on 16 vCPUs (AMD EPYC, Intel Xeon).", "r²SCAN relaxation of the stack in the DFT code, 10 runs (381 atoms): 578 to 895 s each on 16 vCPUs (Intel Xeon)."]}